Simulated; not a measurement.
{"formula": "La2O3", "space_group": "Ia-3", "property": "a dopant's or impurity's charge states, levels and formation energy", "of": {"defect": "Rh on La's site", "site": ["La", "8a", 0, 0, 0]}, "series": ["Guests on La's site in La2O3 (Ia-3)", "Rh on La's site in different crystals"], "results": {"r²SCAN": {"method": {"name": "r²SCAN supercell at one k-point, searched from several starting structures in PBEsol, corrected for its size, and set against HSE06's band edges, with the energies of the states that are stable or nearly so from a larger supercell of 160 atoms", "program": "VASP 6.6.1 for the supercells and the alignment of the band edges, and our DFT code for the host's permittivities, gap in HSE06 and competing phases, with our own scripts for the search, the relaxations and the size correction", "known_error": "As it's run here, against 33 measured levels of 4d and 5d metals on a site (21 in Si or Ge), this method was 0.18 eV off on average, or 14% of the gap (35% at worst), and mostly too high, where guessing mid-gap is 26% off. Any that it didn't find in the gap (5) count as at its edge. That passed our mark. The tests of the method as it's run here weren't blind: the calculation, and our rules for which values count, were refined after results on those cases had been seen, though nothing was fitted to them. Formation energies were checked only for 8 interstitial 3d metals in Si, and were 0.43 eV (16%) from measured ones on average, and mostly too low.", "formation_energies": "They are VASP's, all lowered by 0.10 eV, which is our DFT code's difference from it on single points at a charge of 0, each with its own elements. That is because VASP's PAW files here are lighter. At a charge of +3 the shifted energy still lies about 0.16 eV above our DFT code's."}, "values": {"host_band_gap_in_HSE06_eV": 4.92, "stable_charges": [3, 2, 1, 0, -1, -2, -3, -4], "further_charges_may_be_stable": true, "transition_levels": [{"charges": "+3/+2", "above_valence_band_eV": 0.93, "below_conduction_band_eV": 4.0}, {"charges": "+2/+1", "above_valence_band_eV": 1.47, "below_conduction_band_eV": 3.46}, {"charges": "+1/0", "above_valence_band_eV": 2.06, "below_conduction_band_eV": 2.86}, {"charges": "0/-1", "above_valence_band_eV": 3.17, "below_conduction_band_eV": 1.75}, {"charges": "-1/-2", "above_valence_band_eV": 3.21, "below_conduction_band_eV": 1.71}, {"charges": "-2/-3", "above_valence_band_eV": 3.62, "below_conduction_band_eV": 1.3}, {"charges": "-3/-4", "above_valence_band_eV": 4.35, "below_conduction_band_eV": 0.57}], "formation_energy_with_fermi_level_at_valence_band_top_eV": {"+2": -1.16, "+1": 0.3, "0": 2.37, "-1": 5.54, "-2": 8.75, "-3": 12.38, "-4": 16.73}, "formation_energy_with_fermi_level_in_mid_gap_eV": 2.37, "growth_for_these_energies": {"favours_the_defect": "most", "chemical_potentials_from_elements_at_0_K_eV": {"Rh": 0.0, "La": -6.42}, "in_equilibrium_with": ["solid LaRhO₃ from the Materials Project"]}, "unpaired_electrons": {"+3": 3, "+2": 2, "+1": 1, "0": 0, "-1": 1, "-2": 2, "-3": 1, "-4": 0}, "capture_of_a_carrier": {"charge_before": 1, "captures": "electron", "zero_phonon_line_eV": 2.86, "relaxation_energy_eV": 0.85, "mean_phonon_energy_meV": 59, "huang_rhys_factor": 14.3, "classical_barrier_to_nonradiative_capture_eV": 1.2, "emission_peak_if_radiative_eV": 2.02, "emission_width_at_300_K_eV": 0.58}}, "bader_charges": {"method": "Bader's partition of r²SCAN's density in our DFT code, on VASP's structures and spins, in units of e. They are usually much smaller than formal charges.", "by_the_cell's_charge": {"+3": {"guest": 1.97, "atom_that_it_replaces": 2.11, "nearest_neighbours": [{"element": "O", "count": 6, "mean_charge": -1.1, "in_the_perfect_crystal": -1.4}]}, "+2": {"guest": 1.81, "atom_that_it_replaces": 2.11, "nearest_neighbours": [{"element": "O", "count": 6, "mean_charge": -1.17, "in_the_perfect_crystal": -1.4}]}, "+1": {"guest": 1.59, "atom_that_it_replaces": 2.11, "nearest_neighbours": [{"element": "O", "count": 6, "mean_charge": -1.23, "in_the_perfect_crystal": -1.4}]}, "0": {"guest": 1.3, "atom_that_it_replaces": 2.11, "nearest_neighbours": [{"element": "O", "count": 6, "mean_charge": -1.27, "in_the_perfect_crystal": -1.4}]}, "−1": {"guest": 0.96, "atom_that_it_replaces": 2.11, "nearest_neighbours": [{"element": "O", "count": 4, "mean_charge": -1.31, "in_the_perfect_crystal": -1.4}]}, "−2": {"guest": 0.48, "atom_that_it_replaces": 2.11, "nearest_neighbours": [{"element": "O", "count": 3, "mean_charge": -1.31, "in_the_perfect_crystal": -1.4}]}, "−3": {"guest": -0.02, "atom_that_it_replaces": 2.11, "nearest_neighbours": [{"element": "O", "count": 2, "mean_charge": -1.31, "in_the_perfect_crystal": -1.4}]}, "−4": {"guest": -0.43, "atom_that_it_replaces": 2.11, "nearest_neighbours": [{"element": "O", "count": 2, "mean_charge": -1.32, "in_the_perfect_crystal": -1.4}]}}}, "second_code": {"method": "Our DFT code repeated the stable states in r²SCAN as single points on VASP's structures and spins, with its own PAW files and its own energies of the elements. It then searched each for a lower electronic state, with the spin free and the atoms held. The structures, the band edges, any change in a larger supercell and any hydrogen-like estimate are taken from the first calculation, so those aren't checked.", "levels_above_valence_band": {"(+3/+2)": {"VASP_eV": 0.93, "dft_eV": 0.99, "difference_as_percent_of_the_gap": 1.2}, "(+2/+1)": {"VASP_eV": 1.47, "dft_eV": 1.5, "difference_as_percent_of_the_gap": 0.7}, "(+1/0)": {"VASP_eV": 2.06, "dft_eV": 2.12, "difference_as_percent_of_the_gap": 1.3}, "(0/−1)": {"VASP_eV": 3.17, "dft_eV": 3.17, "difference_as_percent_of_the_gap": -0.1}, "(−1/−2)": {"VASP_eV": 3.21, "dft_eV": 3.21, "difference_as_percent_of_the_gap": 0.0}, "(−2/−3)": {"VASP_eV": 3.62, "dft_eV": 3.62, "difference_as_percent_of_the_gap": 0.0}, "(−3/−4)": {"VASP_eV": 4.35, "dft_eV": 4.35, "difference_as_percent_of_the_gap": -0.1}}, "formation_energy_from_the_elements_in_mid_gap": {"VASP_eV": 8.89, "dft_eV": 8.79, "difference_as_percent": -1.2}, "search_by_charge": {"+3": "It found no state more than 0.05 eV lower.", "+2": "It found no state more than 0.05 eV lower.", "+1": "It found no state more than 0.05 eV lower.", "0": "It found no state more than 0.05 eV lower.", "−1": "It found no state more than 0.05 eV lower.", "−2": "It found no state more than 0.05 eV lower.", "−3": "It found no state more than 0.05 eV lower.", "−4": "It found no state more than 0.05 eV lower."}}, "g0w0": {"method": "Our DFT code ran G₀W₀ from r²SCAN, without spin–orbit coupling, on the host's own cell, with a k-mesh of 2×2×2, and on the defect's closed shells, with the supercell's 80 sites and one k-point. A closed shell's quasiparticle gives the level with the atoms held, and our own code corrects that for the cell's size, taking its charge as a point. VASP's energy of the relaxation that follows is added where an electron leaves, and subtracted where one arrives. A level that takes several electrons at once is the mean of its steps. These levels weren't converged in the cell's size or checked against measurements, and a d or f level can depend strongly on the functional from which G₀W₀ starts.", "host's_gap_eV": 5.26, "levels": {"(+1/0)": {"r²SCAN's_level_as_percent_of_HSE06's_gap": 42, "G₀W₀'s_level_above_its_valence_band_eV": 2.21, "as_percent_of_its_gap": 42, "steps": [{"from_charge": 0, "to_charge": 1, "G₀W₀'s_level_with_the_atoms_held_eV": 1.37, "r²SCAN's_relaxation_energy_eV": 0.81, "change_in_a_larger_supercell_eV": 0.03}]}, "(0/−1)": {"r²SCAN's_level_as_percent_of_HSE06's_gap": 64, "G₀W₀'s_level_above_its_valence_band_eV": 3.4, "as_percent_of_its_gap": 65, "steps": [{"from_charge": 0, "to_charge": -1, "G₀W₀'s_level_with_the_atoms_held_eV": 4.97, "r²SCAN's_relaxation_energy_eV": 1.57, "change_in_a_larger_supercell_eV": -0.01}]}, "(−3/−4)": {"r²SCAN's_level_as_percent_of_HSE06's_gap": 88, "G₀W₀'s_level_above_its_valence_band_eV": 4.73, "as_percent_of_its_gap": 90, "steps": [{"from_charge": -4, "to_charge": -3, "G₀W₀'s_level_with_the_atoms_held_eV": 3.85, "change_in_a_larger_supercell_eV": 0.04}]}}}}, "HSE06": {"method": {"name": "HSE06 supercell at one k-point, with the atoms relaxed from where r²SCAN left them after a search in PBEsol, and also from where the other hybrid did, and corrected for its size, with r²SCAN's changes of energy in a larger supercell of 160 atoms", "program": "Our DFT code, after the semilocal runs in VASP 6.6.1, with our own scripts for the search, the relaxations and the size correction", "known_error": "As it's run here, against 33 measured levels of 4d and 5d metals on a site (21 in Si or Ge), this method was 0.12 eV off on average, or 10% of the gap (32% at worst), and mostly too high, where guessing mid-gap is 26% off. Any that it didn't find in the gap (6) count as at its edge. That passed our mark. The tests of the method as it's run here weren't blind: the calculation, and our rules for which values count, were refined after results on those cases had been seen, though nothing was fitted to them."}, "values": {"host_band_gap_eV": 4.94, "stable_charges": [3, 2, 1, 0, -1, -2, -3, -4], "further_charges_may_be_stable": true, "transition_levels": [{"charges": "+3/+2", "above_valence_band_eV": 0.6, "below_conduction_band_eV": 4.35}, {"charges": "+2/+1", "above_valence_band_eV": 1.14, "below_conduction_band_eV": 3.81}, {"charges": "+1/0", "above_valence_band_eV": 1.89, "below_conduction_band_eV": 3.06}, {"charges": "0/-1", "above_valence_band_eV": 2.98, "below_conduction_band_eV": 1.97}, {"charges": "-1/-2", "above_valence_band_eV": 3.09}, {"charges": "-2/-3", "above_valence_band_eV": 3.75, "below_conduction_band_eV": 1.2}, {"charges": "-3/-4", "above_valence_band_eV": 4.54, "below_conduction_band_eV": 0.41}], "capture_of_a_carrier": {"charge_before": -1, "captures": "hole", "zero_phonon_line_eV": 2.98, "relaxation_energy_eV": 1.9, "mean_phonon_energy_meV": 35, "huang_rhys_factor": 54.4, "classical_barrier_to_nonradiative_capture_eV": 0.15, "emission_peak_if_radiative_eV": 1.07, "emission_width_at_300_K_eV": 0.79}}}, "DD-RSH-CAM": {"method": {"name": "DD-RSH-CAM supercell at one k-point, with the atoms relaxed from where r²SCAN left them after a search in PBEsol, and also from where the other hybrid did, and corrected for its size, with r²SCAN's changes of energy in a larger supercell of 160 atoms", "program": "Our DFT code, after the semilocal runs in VASP 6.6.1, with our own scripts for the search, the relaxations and the size correction", "known_error": "As it's run here, against 31 measured levels of 4d and 5d metals on a site (21 in Si or Ge), this method was 0.17 eV off on average, or 13% of the gap (32% at worst), and mostly too high, where guessing mid-gap is 25% off. Any that it didn't find in the gap (6) count as at its edge. That passed our mark. It gave no value for 2 more. The tests of the method as it's run here weren't blind: the calculation, and our rules for which values count, were refined after results on those cases had been seen, though nothing was fitted to them."}, "values": {"host_band_gap_eV": 6.22, "stable_charges": null, "transition_levels": [{"charges": "+2/+1", "above_valence_band_eV": 1.73, "below_conduction_band_eV": 4.49}, {"charges": "+1/0", "above_valence_band_eV": 2.53, "below_conduction_band_eV": 3.69}, {"charges": "0/-1", "above_valence_band_eV": 3.43, "below_conduction_band_eV": 2.79}, {"charges": "-1/-2", "above_valence_band_eV": 3.94, "below_conduction_band_eV": 2.27}, {"charges": "-2/-3", "above_valence_band_eV": 4.98, "below_conduction_band_eV": 1.24}, {"charges": "-3/-4", "above_valence_band_eV": 5.82, "below_conduction_band_eV": 0.39}], "capture_of_a_carrier": {"charge_before": 1, "captures": "electron", "zero_phonon_line_eV": 3.69, "relaxation_energy_eV": 1.05, "mean_phonon_energy_meV": 64, "huang_rhys_factor": 16.5, "classical_barrier_to_nonradiative_capture_eV": 1.66, "emission_peak_if_radiative_eV": 2.64, "emission_width_at_300_K_eV": 0.66}}}}, "formation_energy_from_the_elements_in_mid_gap": {"about": "The guest comes from its element at 0 K, and any atom that it replaces returns to its own, so no compound limits their chemical potentials. The Fermi level is in the middle of HSE06's gap, and each method has its own lowest charge there. The elements have r²SCAN's structures and magnetic orders in each method, but for weak moments and moves worth under 0.05 eV, and any change that r²SCAN found in a larger supercell is added in each. Unless it's noted otherwise, the r²SCAN and rev-vdW-DF2 values are VASP's, shifted by our DFT code's difference from it on single points in r²SCAN. The HSE06 value comes from the same code and supercells as its levels, with no dispersion forces. The rev-vdW-DF2 value comes from single points in VASP on r²SCAN's structures and spins, at each charge within 0.5 eV of the lowest in r²SCAN. HSE06's and rev-vdW-DF2's formation energies haven't been checked against measurements. HSE06's value rests on elemental La and Rh, and a hybrid is poorly suited to a metal with partly filled d bands.", "r²SCAN": {"program": "VASP, shifted towards our DFT code", "charge": 0, "energy_eV": 8.79}, "HSE06": {"program": "our DFT code", "charge": 0, "energy_eV": 8.51, "by_charge_with_fermi_level_at_valence_band_top_eV": {"+3": 4.89, "+2": 5.49, "+1": 6.62, "0": 8.51, "−1": 11.48, "−2": 14.58, "−3": 18.32, "−4": 22.86}}, "rev-vdW-DF2": {"program": "VASP, shifted towards our DFT code", "charge": 0, "energy_eV": 8.73}, "agreement": {"on_the_sign": "they agree", "spread_eV": 0.28, "spread_as_percent_of_the_mean_size": 3}}, "explaining_quantities": {"about": "These are for the first supercell, and the charges that came out stable, except those whose energy is only an estimate. Each functional relaxes from the last one's structure, and stops once it's predicted to gain under 8 meV more (16 in r²SCAN, after its first step), so distances may be a few hundredths of an Å off its own minimum, or still the last one's. One k-point can split bonds that should be equal, by as much as 6% for a soft centre in a narrow gap, and so a splitting of that size doesn't show a real distortion. A guest's move off its site may be false too. Orbitals are Kohn–Sham ones at the supercell's one k-point, which misses the band edges, and count from that functional's own valence-band top with no correction for the cell's charge, so they aren't transition levels. The nearest atoms needn't all be bonded.", "host_band_edges_on_r²SCAN's_structure_with_the_mean_potentials_aligned": {"r²SCAN": {"valence_band_top_eV": 0.0, "conduction_band_bottom_eV": 3.9}, "HSE06": {"valence_band_top_eV": -0.68, "conduction_band_bottom_eV": 4.25}}, "host_static_permittivity_in_r²SCAN_principal_values": [17.3, 17.3, 17.3], "r²SCAN": {"moments_and_shares": "within VASP's atomic spheres", "nearest_atoms_of_the_replaced_atom_Å": {"O": [2.45, 2.45, 2.45, 2.45, 2.45, 2.45]}, "by_charge": {"+3": {"nearest_atoms_Å": {"O": [1.97, 1.97, 1.99, 1.99, 2.0, 2.0]}, "guest_off_its_site_Å": 0.0, "largest_move_of_a_host_atom_Å": 0.52, "the_cell's_moment_μB": 3, "moment_on_the_guest_μB": 1.57, "highest_filled_orbital": {"eV": -0.11, "percent_on_the_guest": 0}, "lowest_empty_orbital": {"eV": 0.67, "percent_on_the_guest": 54}}, "+2": {"guest_off_its_site_Å": 0.0, "largest_move_of_a_host_atom_Å": 0.45, "the_cell's_moment_μB": 2, "moment_on_the_guest_μB": 1.32, "highest_filled_orbital": {"eV": 0.68, "percent_on_the_guest": 55}, "lowest_empty_orbital": {"eV": 1.09, "percent_on_the_guest": 64}}, "+1": {"nearest_atoms_Å": {"O": [2.07, 2.07, 2.07, 2.16, 2.19]}, "guest_off_its_site_Å": 0.0, "largest_move_of_a_host_atom_Å": 0.41, "the_cell's_moment_μB": 1, "moment_on_the_guest_μB": 0.75, "highest_filled_orbital": {"eV": 0.98, "percent_on_the_guest": 65}, "lowest_empty_orbital": {"eV": 1.53, "percent_on_the_guest": 71}}, "0": {"no_atom_moved_in_this_functional": true, "nearest_atoms_Å": {"O": [2.19, 2.19, 2.19, 2.2, 2.2, 2.2]}, "guest_off_its_site_Å": 0.0, "largest_move_of_a_host_atom_Å": 0.28, "the_cell's_moment_μB": 0, "highest_filled_orbital": {"eV": 1.35, "percent_on_the_guest": 73}, "lowest_empty_orbital": {"eV": 3.43, "percent_on_the_guest": 66}}, "-1": {"no_atom_moved_in_this_functional": true, "nearest_atoms_Å": {"O": [2.22, 2.23, 2.23, 2.23, 2.76, 2.76]}, "guest_off_its_site_Å": 0.0, "largest_move_of_a_host_atom_Å": 0.31, "the_cell's_moment_μB": 1, "moment_on_the_guest_μB": 0.91, "highest_filled_orbital": {"eV": 1.81, "percent_on_the_guest": 79}, "lowest_empty_orbital": {"eV": 3.34, "percent_on_the_guest": 67}}, "-2": {"nearest_atoms_Å": {"O": [2.06, 2.07, 2.31], "La": [3.1, 3.23, 3.42]}, "guest_off_its_site_Å": 1.1, "largest_move_of_a_host_atom_Å": 0.44, "the_cell's_moment_μB": 2, "moment_on_the_guest_μB": 1.6, "highest_filled_orbital": {"eV": 1.73, "percent_on_the_guest": 77}, "lowest_empty_orbital": {"eV": 3.17, "percent_on_the_guest": 84}}, "-3": {"nearest_atoms_Å": {"O": [3.12], "La": [3.06, 3.18, 3.24]}, "guest_off_its_site_Å": 1.4, "largest_move_of_a_host_atom_Å": 0.61, "the_cell's_moment_μB": 1, "moment_on_the_guest_μB": 1.0, "highest_filled_orbital": {"eV": 2.32, "percent_on_the_guest": 81}, "lowest_empty_orbital": {"eV": 3.44, "percent_on_the_guest": 85}}, "-4": {"nearest_atoms_Å": {"O": [2.14, 3.06], "La": [2.9, 2.99, 3.13]}, "guest_off_its_site_Å": 1.59, "largest_move_of_a_host_atom_Å": 0.62, "the_cell's_moment_μB": 0, "highest_filled_orbital": {"eV": 2.85, "percent_on_the_guest": 85}, "lowest_empty_orbital": {"eV": 4.24, "percent_on_the_guest": 3}}}}, "HSE06": {"moments_and_shares": "Hirshfeld's and Voronoi's, in our DFT code", "nearest_atoms_of_the_replaced_atom_Å": {"O": [2.45, 2.45, 2.45, 2.45, 2.45, 2.45]}, "by_charge": {"+5": {"is_settled": false, "nearest_atoms_Å": {"O": [1.86, 1.86, 1.87, 1.88, 2.06, 2.07]}, "guest_off_its_site_Å": 0.41, "largest_move_of_a_host_atom_Å": 1.02, "the_cell's_moment_μB": 3, "moment_on_the_guest_μB": 1.4, "highest_filled_orbital": {"eV": -0.13, "percent_on_the_guest": 0}, "lowest_empty_orbital": {"eV": 1.43, "percent_on_the_guest": 44}}, "+3": {"nearest_atoms_Å": {"O": [1.95, 1.95, 1.97, 1.97, 1.97, 1.97]}, "guest_off_its_site_Å": 0.0, "largest_move_of_a_host_atom_Å": 0.55, "the_cell's_moment_μB": 3, "moment_on_the_guest_μB": 1.62, "highest_filled_orbital": {"eV": -0.11, "percent_on_the_guest": 0}, "lowest_empty_orbital": {"eV": 1.66, "percent_on_the_guest": 48}}, "+2": {"nearest_atoms_Å": {"O": [2.01, 2.01, 2.01, 2.01, 2.03, 2.03]}, "guest_off_its_site_Å": 0.0, "largest_move_of_a_host_atom_Å": 0.48, "the_cell's_moment_μB": 2, "moment_on_the_guest_μB": 1.3, "highest_filled_orbital": {"eV": 0.43, "percent_on_the_guest": 36}, "lowest_empty_orbital": {"eV": 2.16, "percent_on_the_guest": 58}}, "+1": {"nearest_atoms_Å": {"O": [2.05, 2.06, 2.06, 2.07, 2.15, 2.17]}, "guest_off_its_site_Å": 0.0, "largest_move_of_a_host_atom_Å": 0.43, "the_cell's_moment_μB": 1, "moment_on_the_guest_μB": 0.76, "highest_filled_orbital": {"eV": 0.7, "percent_on_the_guest": 47}, "lowest_empty_orbital": {"eV": 2.86, "percent_on_the_guest": 66}}, "0": {"nearest_atoms_Å": {"O": [2.19, 2.19, 2.19, 2.19, 2.19, 2.19]}, "guest_off_its_site_Å": 0.0, "largest_move_of_a_host_atom_Å": 0.28, "the_cell's_moment_μB": 0, "highest_filled_orbital": {"eV": 1.0, "percent_on_the_guest": 57}, "lowest_empty_orbital": {"eV": 4.69, "percent_on_the_guest": 52}}, "-1": {"nearest_atoms_Å": {"O": [2.23, 2.23, 2.23, 2.23, 2.76, 2.76]}, "guest_off_its_site_Å": 0.0, "largest_move_of_a_host_atom_Å": 0.32, "the_cell's_moment_μB": 1, "moment_on_the_guest_μB": 0.89, "highest_filled_orbital": {"eV": 1.48, "percent_on_the_guest": 67}, "lowest_empty_orbital": {"eV": 4.69, "percent_on_the_guest": 55}}, "-2": {"nearest_atoms_Å": {"O": [2.07, 2.32], "La": [3.07, 3.2, 3.45]}, "guest_off_its_site_Å": 1.11, "largest_move_of_a_host_atom_Å": 0.46, "the_cell's_moment_μB": 2, "moment_on_the_guest_μB": 1.63, "highest_filled_orbital": {"eV": 1.68, "percent_on_the_guest": 56}, "lowest_empty_orbital": {"eV": 4.63, "percent_on_the_guest": 57}}, "-3": {"nearest_atoms_Å": {"O": [3.12], "La": [3.05, 3.16, 3.24]}, "guest_off_its_site_Å": 1.41, "largest_move_of_a_host_atom_Å": 0.62, "the_cell's_moment_μB": 1, "moment_on_the_guest_μB": 0.92, "highest_filled_orbital": {"eV": 2.44, "percent_on_the_guest": 67}, "lowest_empty_orbital": {"eV": 5.11, "percent_on_the_guest": 74}}, "-4": {"nearest_atoms_Å": {"O": [2.14, 3.07], "La": [2.88, 2.96, 3.12]}, "guest_off_its_site_Å": 1.61, "largest_move_of_a_host_atom_Å": 0.63, "the_cell's_moment_μB": 0, "highest_filled_orbital": {"eV": 3.07, "percent_on_the_guest": 69}, "lowest_empty_orbital": {"eV": 5.29, "percent_on_the_guest": 2}}}}, "DD-RSH-CAM": {"moments_and_shares": "Hirshfeld's and Voronoi's, in our DFT code", "nearest_atoms_of_the_replaced_atom_Å": {"O": [2.45, 2.45, 2.45, 2.45, 2.45, 2.45]}, "by_charge": {"+5": {"is_settled": false, "nearest_atoms_Å": {"O": [1.87, 1.89, 1.91, 1.94, 2.03, 2.05]}, "guest_off_its_site_Å": 0.45, "the_cell's_moment_μB": 3, "highest_filled_orbital": {"eV": -0.11, "percent_on_the_guest": 1}, "lowest_empty_orbital": {"eV": 3.51, "percent_on_the_guest": 15}}, "+4": {"is_settled": false, "nearest_atoms_Å": {"O": [1.86, 1.88, 1.96, 2.01, 2.03, 2.11]}, "guest_off_its_site_Å": 0.16, "largest_move_of_a_host_atom_Å": 0.66, "the_cell's_moment_μB": 2, "moment_on_the_guest_μB": 1.36, "highest_filled_orbital": {"eV": 0.07, "percent_on_the_guest": 18}, "lowest_empty_orbital": {"eV": 3.8, "percent_on_the_guest": 0}}, "+2": {"is_settled": false, "nearest_atoms_Å": {"O": [1.98, 1.98, 1.99, 1.98, 2.01, 2.01]}, "guest_off_its_site_Å": 0.0, "largest_move_of_a_host_atom_Å": 0.5, "the_cell's_moment_μB": 2, "moment_on_the_guest_μB": 1.51, "highest_filled_orbital": {"eV": 0.21, "percent_on_the_guest": 27}, "lowest_empty_orbital": {"eV": 3.91, "percent_on_the_guest": 64}}, "+1": {"is_settled": false, "nearest_atoms_Å": {"O": [2.05, 2.05, 2.13, 2.14]}, "guest_off_its_site_Å": 0.0, "largest_move_of_a_host_atom_Å": 0.44, "the_cell's_moment_μB": 1, "moment_on_the_guest_μB": 0.87, "highest_filled_orbital": {"eV": 0.38, "percent_on_the_guest": 37}, "lowest_empty_orbital": {"eV": 4.71, "percent_on_the_guest": 70}}, "0": {"is_settled": false, "nearest_atoms_Å": {"O": [2.17, 2.17, 2.17, 2.17, 2.17, 2.17]}, "guest_off_its_site_Å": 0.0, "largest_move_of_a_host_atom_Å": 0.3, "the_cell's_moment_μB": 0, "highest_filled_orbital": {"eV": 0.7, "percent_on_the_guest": 47}, "lowest_empty_orbital": {"eV": 6.36, "percent_on_the_guest": 1}}, "-1": {"is_settled": false, "nearest_atoms_Å": {"O": [2.41, 2.41, 2.42, 2.42, 2.48, 2.49]}, "guest_off_its_site_Å": 0.0, "largest_move_of_a_host_atom_Å": 0.1, "the_cell's_moment_μB": 3, "moment_on_the_guest_μB": 2.55, "highest_filled_orbital": {"eV": 0.73, "percent_on_the_guest": 25}, "lowest_empty_orbital": {"eV": 5.55, "percent_on_the_guest": 78}}, "-2": {"is_settled": false, "nearest_atoms_Å": {"O": [2.12, 2.12, 2.34, 3.49], "La": [3.11, 3.23]}, "guest_off_its_site_Å": 1.03, "largest_move_of_a_host_atom_Å": 0.46, "the_cell's_moment_μB": 2, "moment_on_the_guest_μB": 1.74, "highest_filled_orbital": {"eV": 1.6, "percent_on_the_guest": 55}, "lowest_empty_orbital": {"eV": 6.38, "percent_on_the_guest": 34}}, "-3": {"is_settled": false, "nearest_atoms_Å": {"O": [2.05, 3.12], "La": [3.06, 3.14, 3.25]}, "guest_off_its_site_Å": 1.42, "largest_move_of_a_host_atom_Å": 0.66, "the_cell's_moment_μB": 1, "moment_on_the_guest_μB": 1.0, "highest_filled_orbital": {"eV": 3.0, "percent_on_the_guest": 67}, "lowest_empty_orbital": {"eV": 6.59, "percent_on_the_guest": 2}}, "-4": {"is_settled": false, "nearest_atoms_Å": {"O": [2.14, 3.09], "La": [2.9, 2.97, 3.13]}, "guest_off_its_site_Å": 1.59, "largest_move_of_a_host_atom_Å": 0.68, "the_cell's_moment_μB": 0, "highest_filled_orbital": {"eV": 3.64, "percent_on_the_guest": 65}, "lowest_empty_orbital": {"eV": 6.6, "percent_on_the_guest": 2}}}}}, "structure": {"host": {"relaxed_in": "r²SCAN", "relaxed_by": "our DFT code", "cell": {"a": 11.379}, "sites": [["La", "8a", 0, 0, 0], ["La", "24d", 0.2789, 0, 0.25], ["O", "48e", 0.102, 0.1393, 0.6285]], "starting_structure": "a calculated one from the Materials Project"}, "defect_in_r²SCAN": {"supercell_vectors_Å": [[0.0, 0.0, -11.379], [0.0, 11.379, 0.0], [11.379, 0.0, 0.0]], "the_16_nearest_atoms_from_the_guest_by_charge_Å": {"+3": [["O", -1.27, 0.76, -1.31], ["O", 1.27, -0.76, 1.31], ["O", 0.79, -1.32, -1.28], ["O", -0.79, 1.32, 1.28], ["O", -1.31, -1.28, 0.79], ["O", 1.31, 1.28, -0.79], ["La", 2.46, 0.05, -2.81], ["La", -2.46, -0.05, 2.82], ["La", 0.05, -2.82, 2.46], ["La", -0.05, 2.82, -2.46], ["La", 2.82, -2.46, -0.05], ["La", -2.82, 2.46, 0.05], ["La", -0.08, -2.85, -3.17], ["La", -2.85, -3.17, -0.07], ["La", 0.08, 2.85, 3.17], ["La", 2.85, 3.17, 0.07]], "+2": [["O", 1.34, 1.3, -0.83], ["O", -1.29, 0.83, -1.34], ["O", 1.29, -0.83, 1.34], ["O", -1.34, -1.3, 0.83], ["O", -0.83, 1.34, 1.3], ["O", 0.84, -1.34, -1.3], ["La", 2.44, 0.04, -2.79], ["La", 2.79, -2.44, -0.05], ["La", 0.05, -2.79, 2.44], ["La", -0.05, 2.8, -2.44], ["La", -2.79, 2.44, 0.05], ["La", -2.44, -0.05, 2.8], ["La", -3.16, -0.07, -2.83], ["La", -0.07, -2.83, -3.16], ["La", -2.83, -3.16, -0.07], ["La", 0.07, 2.84, 3.16]], "+1": [["O", 1.35, 1.31, -0.85], ["O", 1.31, -0.86, 1.35], ["O", -1.36, -1.31, 0.85], ["O", -1.32, 0.86, -1.36], ["O", 0.93, -1.41, -1.36], ["O", -0.95, 1.42, 1.37], ["La", 0.04, -2.76, 2.41], ["La", -0.05, 2.76, -2.41], ["La", 2.42, 0.03, -2.78], ["La", -2.43, -0.02, 2.77], ["La", 2.78, -2.43, -0.05], ["La", -2.79, 2.43, 0.05], ["La", 0.04, 2.82, 3.14], ["La", -0.05, -2.82, -3.15], ["La", 3.15, 0.05, 2.82], ["La", -3.15, -0.06, -2.82]], "0": [["O", 1.43, 1.37, -0.95], ["O", -0.95, 1.43, 1.37], ["O", 1.37, -0.95, 1.43], ["O", -1.37, 0.95, -1.43], ["O", -1.43, -1.37, 0.95], ["O", 0.95, -1.43, -1.37], ["La", 0.03, -2.76, 2.41], ["La", -2.76, 2.41, 0.03], ["La", -0.03, 2.76, -2.41], ["La", 2.41, 0.03, -2.76], ["La", -2.41, -0.03, 2.76], ["La", 2.76, -2.41, -0.03], ["La", 3.14, 0.05, 2.82], ["La", 2.81, 3.14, 0.05], ["La", -2.81, -3.14, -0.04], ["La", -0.04, -2.81, -3.14]], "-1": [["O", -1.4, 1.0, -1.41], ["O", 1.4, -1.0, 1.41], ["O", 1.48, 1.33, -1.01], ["O", -1.48, -1.33, 1.01], ["O", -1.31, 1.8, 1.63], ["O", 1.31, -1.8, -1.63], ["La", -0.02, 2.73, -2.4], ["La", 0.02, -2.73, 2.4], ["La", 2.45, -0.05, -2.78], ["La", -2.45, 0.05, 2.78], ["La", -2.82, 2.48, 0.05], ["La", 2.82, -2.48, -0.04], ["La", -3.13, -0.03, -2.8], ["La", 3.13, 0.03, 2.8], ["La", 2.81, 3.13, 0.04], ["La", -2.81, -3.13, -0.04]], "-2": [["O", 0.55, 1.5, -1.31], ["O", 0.36, -1.27, 1.6], ["O", 0.18, -1.68, -1.57], ["La", 1.76, -2.55, -0.06], ["La", 1.43, -0.04, -2.9], ["La", 2.06, 0.02, 2.73], ["O", -2.5, 1.85, 1.57], ["O", 3.08, 1.48, 1.09], ["La", 1.74, 3.14, -0.04], ["O", -2.96, -1.67, 1.34], ["O", -2.77, 1.41, -1.95], ["O", 3.17, -1.21, -1.7], ["La", -1.16, -2.84, 2.42], ["La", -1.11, 2.81, -2.58], ["O", 3.44, -1.61, 1.4], ["O", 0.38, 1.15, 4.04]], "-3": [["O", -1.58, 0.39, 1.23], ["O", 1.37, 0.13, -1.51], ["La", 2.44, 1.83, -0.2], ["O", -2.09, 0.16, -2.31], ["La", -0.34, 1.51, -2.78], ["La", -0.27, 1.51, 2.86], ["O", 0.84, 2.95, 1.28], ["La", -3.14, 1.17, -0.39], ["O", 1.31, -2.77, 1.6], ["O", -1.98, 2.99, -1.45], ["O", -2.22, -2.99, 1.13], ["O", 1.08, -3.21, -1.94], ["O", 1.14, 3.25, -1.84], ["O", 3.82, 0.17, 0.88], ["La", 2.77, -1.3, 2.51], ["La", 2.15, -1.39, -3.09]], "-4": [["O", -1.6, 0.11, 1.35], ["O", 1.49, -0.06, -1.53], ["La", 2.42, 1.59, -0.12], ["La", -0.26, 1.27, -2.69], ["O", -2.04, -0.08, -2.28], ["La", -0.22, 1.26, 2.85], ["La", -3.04, 0.93, -0.32], ["O", 0.9, 2.79, 1.38], ["O", 1.36, -3.01, 1.67], ["O", -1.99, 2.79, -1.41], ["O", 1.18, 3.08, -1.79], ["O", 3.86, -0.06, 0.94], ["La", 2.2, -1.61, -3.03], ["La", 2.81, -1.52, 2.57], ["O", -2.2, -3.25, 1.2], ["La", -2.79, -1.54, 2.59]]}}}, "notes": {"on all the methods": ["Charges from +6 to −4 were calculated, in a supercell of 80 atoms whose images lie 11.4 Å apart. There, at one mean-value k-point, away from Γ, VASP relaxed 193 defect structures with PBEsol, and then, with r²SCAN, the best at each charge that the defect held. A relaxation stops, often at its first step in the second functional, once it is predicted to gain under 4 meV more in the first or 8 meV in the second (16 after its first step), and that gain is counted. One that runs out of steps may have up to 50 meV left. The size correction (after Kumagai and Oba) uses a static permittivity of 17.3. Of the structures in PBEsol, 64 began from random distortions on the reported site, at charges of +5, +4, +3, +2, +1, 0, −1, −2, −3 and −4, and twelve of these came to no usable end. Where PBEsol left other forms near the best there, the lowest few were relaxed in r²SCAN too. Last, 15 in PBEsol began from the best structure of a nearby charge. That stage, with its finds carried to nearby charges, lowered the first supercell's own state by 0.51 eV at −1. Each of two sites of La had its own search through the charges. The numbers here are for the site La1, on which the defect costs least in r²SCAN, to within 0.1 eV, in mid-gap.", "The levels on the other site are only for information, and are from r²SCAN's energies in the first supercell, counted from HSE06's valence-band top. On La2 it costs 0.46 eV more in mid-gap, and has (+4/+3) at 0.19 eV; (+3/+2) at 0.98 eV; (+2/+1) at 1.66 eV; (+1/−1) at 2.29 eV; (−1/−3) at 3.35 eV; (−3/−4) at 4.17 eV.", "An electron that might trap itself beside it wasn't sought.", "Only the nearest neighbours are listed, so longer bonds may be left out.", "An element's sites are numbered in the order in which the structure lists them.", "Every value leaves out spin–orbit coupling, which in r²SCAN hardly changes the host's gap.", "The host was relaxed with its symmetry kept. On a coarser k-mesh that both codes took, VASP's gap with the supercell's PAW files differs from our DFT code's in HSE06 by +0.018 eV (+0.4%), and in DD-RSH-CAM by −0.001 eV (+0.0%).", "DD-RSH-CAM's share of exact exchange comes from the electronic permittivity in r²SCAN, and wasn't made self-consistent. Fitted to the screening in the random-phase approximation on r²SCAN's bands, its inverse range is 1.35 Å⁻¹.", "The search can still miss a lower structure. In 91 settled defects of a random sample, twelve further random starting structures at each charge that they held lowered the least energy at some Fermi level by over 0.1 eV in 11, in r²SCAN's first supercell. The median of those falls was 0.4 eV (17% of the gap), and the largest 1.9 eV. Counting unstable charges too, 27 of 424 states fell by over 0.1 eV. This record's values include no such further random structures.", "To scale any error here, 0.1 eV is 2% of this crystal's gap in HSE06. The tests and other runs of ours that the methods' notes cite mostly used earlier builds of the programs."], "on r²SCAN": ["At a charge of +6 and +4, HSE06's search found another spin lower, by up to 1.31 eV. That may not have been run or counted in r²SCAN, so its energy there may be too high, and a level wrong or missing.", "Aligned by the mean electrostatic potential, HSE06's valence-band top lies 0.67 eV below r²SCAN's, and its conduction-band bottom 0.35 eV above r²SCAN's, whose gap is 3.90 eV with the supercell's settings. Unless it is said below, a deep level stays put while those edges move, so its depth changes by that edge's shift.", "With r²SCAN, VASP also relaxed the states that are stable or nearly so in a larger supercell, of 160 atoms whose images lie 16.1 Å apart, and corrected them likewise. That changed their energies by +0.23 eV at +5, +0.05 eV at +3, 0.00 eV at +2, −0.02 eV at +1, +0.01 eV at 0, +0.01 eV at −1, 0.00 eV at −2, −0.04 eV at −3 and −0.01 eV at −4. The results include those changes, while the structures and the relaxation that follows a capture are the first cell's. Any other charge takes the change of the nearest one that was repeated. Counting from the valence-band top, the first cell alone gave (+3/+2) at 0.98 eV; (+2/+1) at 1.48 eV; (+1/0) at 2.03 eV; (0/−1) at 3.18 eV; (−1/−2) at 3.22 eV; (−2/−3) at 3.66 eV; (−3/−4) at 4.32 eV.", "At a charge of 0, it has 6 O at 2.19 Å, where La had 6 O at 2.45 Å. At a charge of −1, with one unpaired electron and 86% of the atoms' spin on one Rh, it has 4 O at 2.23 Å, where La had 6 O at 2.45 Å (of which 2 O are now 2.76 Å away). At a charge of +1, with one unpaired electron and 71% of the atoms' spin on one Rh, it has 6 O at 2.07 to 2.19 Å, where La had 6 O at 2.45 Å. At a charge of −2, with two unpaired electrons and 84% of the atoms' spin on one Rh, it has 3 O at 2.06 to 2.31 Å, where La had 6 O at 2.45 Å (of which 3 O are now 3.48 to 3.66 Å away), and lies 1.1 Å off the site.", "At a charge of +6 it or the atoms near it can rearrange, but the best such structure that was found misses being stable by 0.75 eV where it comes nearest: it has 6 O at 1.86 to 2.14 Å, where La had 6 O at 2.45 Å, and lies 0.4 Å off the site, and 2 O atoms have moved 0.8 to 0.9 Å towards the defect's site, and two O have formed a bond of 1.50 Å.", "At a charge of +1 the defect can capture an electron from the conduction-band bottom, which frees 2.86 eV. The atoms then move, by 1.5 amu^½ Å in mass-weighted distance, and give 0.85 eV to phonons, so the emission peaks at 2.02 eV. Of that relaxation, 0.32 eV is the correction for the cell's size, mostly for the ions' polarisation beyond it. The motion and its forces are only those within the cell. By the forces that set off that motion, the phonons' mean energy is 59 meV, and so the Huang–Rhys factor is 14. That makes the band 0.53 eV wide at half its height in the cold, and 0.58 eV at 300 K. The two states' parabolas cross 1.2 eV up, which is the classical barrier to capture without light. Any error in HSE06's gap passes into these energies. Stiff modes rule the phonons' mean energy, so the Huang–Rhys factor is a lower bound. This isn't the light of a transition within Rh's own d or f shells, which wasn't calculated. In our tests of an earlier version of this method in GaN, emission peaks were 0.15 to 0.9 eV too low, or 4 to 26% of its gap.", "Where Rh has a partly filled d or f shell, its levels are less sure, since r²SCAN misplaces such a shell. At a charge of +4 a state with two unpaired electrons lay lowest in PBEsol, but had some of its charge in a band. So the one that was kept, with no unpaired electrons, may be an excited state, and that charge more stable than it seems. Much of the conduction-band bottom lies on La, whose 4f levels r²SCAN misplaces, so the defect's levels are less sure than usual.", "These numbers aren't settled, and are only for information. With the Fermi level at the valence-band top, the formation energy came out at −1.34 eV at a charge of +6.", "No formation energy is given at a charge of +4, where the spin that lay lowest in PBEsol had some of its charge in a band, so that the one that was kept may be an excited state.", "O₂ is taken as no richer than at 1000 K and 1 bar, and all else is at 0 K. With the Fermi level less than 0.70 eV above the valence-band top, or less than 0.80 eV below the conduction-band bottom, its energy is below zero, so it would form until it had pushed the Fermi level back.", "The size correction reaches 1.9 eV in the first supercell, so the energy at a charge of +5 and −4 is less sure. The charge −1 is stable by only 0.02 eV, which is within this method's error, so it may not be stable at all. Its structure at a charge of +3, −3 and −4 isn't described here, and may differ by bonds that are broken or made. HSE06 often makes so wide a gap too narrow, by a few tenths of an eV or, in the widest, by over 2 eV, so levels may lie further from one edge or both than is given, and one just inside the true gap may be missed. The edges' error also passes into the formation energies of charged states, and of those with a shallow or localised carrier.", "The chemical potentials rest on energies at 0 K in r²SCAN, by our DFT code, of the elements, the host and any competing phases, each relaxed within its symmetry and searched for lower magnetic states in small cells. Those phases were picked from lists of known and predicted crystals by earlier calculations and learned potentials' estimates, so one may have been missed. Unmeasured cells that seem to be only the host with a little of the guest weren't counted.", "The formation energy depends only on the difference between the two chemical potentials, and other pairs may give the same."], "on HSE06": ["Our DFT code then relaxed the perfect cell and 17 of the defect's structures in HSE06, on the same lattice. The perfect cell's atoms moved by up to 0.01 Å, which gained 0.01 eV, and the defect's structures were given the same moves beforehand. The valence-band top and the gap of 4.94 eV are HSE06's by our DFT code for the crystal's own cell, whose atoms were relaxed likewise, but on a k-mesh and with its symmetry kept. That widened the gap by 0.02 eV.", "At a charge of +5, some of the holes are in a bond between the host's own O atoms. In HSE06 the lowest such bond that we found in the perfect crystal, calculated likewise, has its own level (+2/0) 0.59 eV above the valence-band top. The defect's state in HSE06 lies 0.95 eV higher than it would with such holes in such bonds far away, so they are taken as the host's, and that method counts no charge from +5 up. Whether a charge more positive than +3 is stable isn't known.", "At each structure's end our DFT code searched for a lower electronic state, with the net spin free. The atoms were held in that search, so it can miss a state that is lower only once they have moved. At a charge of +6 the state that counts is that search's, with two unpaired electrons, and lies 0.66 eV below the state with no net spin from which the search began, which is part of its gain on relaxing. At a charge of +4 the state that counts is that search's, with four unpaired electrons, and lies 1.31 eV below the state with no net spin from which the search began, which is part of its gain on relaxing.", "At a charge of +5 the defect was also relaxed from the structure and spin that it has in DD-RSH-CAM, which gave no clearly lower state that it holds tightly. At a charge of +4 the defect was also relaxed from the structure and spin that it has in DD-RSH-CAM, which gave no clearly lower state that it holds tightly. At a charge of −1 the defect was also relaxed from the structure and spin that it has in DD-RSH-CAM, which gave no clearly lower state that it holds tightly.", "With r²SCAN, VASP also relaxed the states that are stable or nearly so in a larger supercell, of 160 atoms whose images lie 16.1 Å apart, and corrected them likewise. That changed their energies by +0.23 eV at +5, +0.05 eV at +3, 0.00 eV at +2, −0.02 eV at +1, +0.01 eV at 0, +0.01 eV at −1, 0.00 eV at −2, −0.04 eV at −3 and −0.01 eV at −4. HSE06 wasn't run in that cell, and its energies at those charges are given the same changes. Any other charge takes the change of the nearest one that was repeated.", "As the Fermi level rises through the gap, the defect's charge seems to go from +5 to +3, then +2, then +1, then 0, then −1, then −2, then −3, then −4. (+5/+3) isn't settled, and came out 0.12 eV above the valence-band top and 4.83 eV below the conduction-band bottom.", "At a charge of 0, it has 6 O at 2.19 Å, where La had 6 O at 2.45 Å. At a charge of +1, with one unpaired electron and 72% of the atoms' spin on one Rh, it has 6 O at 2.05 to 2.17 Å, where La had 6 O at 2.45 Å. At a charge of −1, with one unpaired electron and 86% of the atoms' spin on one Rh, it has 4 O at 2.23 Å, where La had 6 O at 2.45 Å (of which 2 O are now 2.76 Å away). At a charge of +2, with two unpaired electrons and 65% of the atoms' spin on one Rh, it has 6 O at 2.02 Å, where La had 6 O at 2.45 Å. At a charge of −2, with two unpaired electrons and 81% of the atoms' spin on one Rh, it has 3 O at 2.07 to 2.32 Å, where La had 6 O at 2.45 Å (of which 3 O are now 3.53 to 3.68 Å away), and lies 1.1 Å off the site.", "The defect's own relaxation in HSE06 gained 1.00 eV at +6, 0.13 eV at +5, 1.54 eV at +4, 0.07 eV at +3, 0.04 eV at +2, 0.03 eV at +1, 0.00 eV at 0, 0.00 eV at −1, 0.03 eV at −2, 0.02 eV at −3 and 0.02 eV at −4.", "At a charge of −1 the defect can capture a hole from the valence-band top, which frees 2.98 eV. Of that relaxation, 0.32 eV is the correction for the cell's size, mostly for the ions' polarisation beyond it. The motion and its forces are only those within the cell. By the forces that set off that motion, the phonons' mean energy is 35 meV, and so the Huang–Rhys factor is 54. That makes the band 0.61 eV wide at half its height in the cold, and 0.79 eV at 300 K. The two states' parabolas cross 0.15 eV up, which is the classical barrier to capture without light. Any error in HSE06's gap passes into these energies. Stiff modes rule the phonons' mean energy, so the Huang–Rhys factor is a lower bound. This isn't the light of a transition within Rh's own d or f shells, which wasn't calculated. This hybrid's light, as it's calculated here, wasn't checked against measurement.", "Where Rh has a partly filled d or f shell, its levels are less sure, since its starting structures and spins come from semilocal functionals, and a hybrid too can misplace such a shell. Much of the conduction-band bottom lies on La, whose 4f levels r²SCAN misplaces, so the defect's levels are less sure than usual. That near the valence-band top, and at so high a charge, (+5/+3) may not lie in the gap at all, given the error of the correction for the cell's size. At a charge of +5 the correction for the cell's size is 1.9 eV. It takes the charge as a point, and hasn't been tested here at so high a charge, so what rests on that state is less sure than usual.", "The charge −1 is stable by only 0.05 eV, which is within this method's error, so it may not be stable at all. HSE06 often makes so wide a gap too narrow, by a few tenths of an eV or, in the widest, by over 2 eV, so levels may lie further from one edge or both than is given, and one just inside the true gap may be missed.", "The search can miss holes that are trapped on separate anions, and the hybrid was given a further start for them only where its notes say so, on one choice of atoms. So a state with several holes may lie lower than any here, by some tenths of an eV or more, which would move or add levels on the valence band's side."], "on DD-RSH-CAM": ["Our DFT code then relaxed the perfect cell and 16 of the defect's structures in DD-RSH-CAM, on the same lattice. The perfect cell's atoms moved by up to 0.01 Å, which gained 0.02 eV, and the defect's structures were given the same moves beforehand. The valence-band top and the gap of 6.22 eV are DD-RSH-CAM's by our DFT code for the crystal's own cell, whose atoms were relaxed likewise, but on a k-mesh and with its symmetry kept. That widened the gap by 0.03 eV. DD-RSH-CAM's share of exact exchange falls from 100% at short range to 25% at long range, which is the inverse of the crystal's electronic permittivity, and is half way between at 0.4 Å.", "At a charge of +5, some of the holes are in a bond between the host's own O atoms. In DD-RSH-CAM the lowest such bond that we found in the perfect crystal, calculated likewise, has its own level (+2/0) 1.57 eV above the valence-band top. The defect's state in DD-RSH-CAM lies 0.29 eV higher than it would with such holes in such bonds far away, so they are taken as the host's, and that method counts no charge from +5 up. At a charge of +4 the last holes include some on the host's atoms, up to 5.9 Å from the guest. Where we could compare them in other crystals, most such distant holes were hardly deeper, if at all, than one that is trapped in the perfect crystal. So that charge isn't counted. Whether a charge more positive than +2 is stable isn't known.", "At each structure's end our DFT code searched for a lower electronic state, with the net spin free. The atoms were held in that search, so it can miss a state that is lower only once they have moved. At a charge of +6 that search didn't finish.", "At a charge of +5 the defect was also relaxed from the structure and spin that it has in HSE06, which gave no clearly lower state that it holds tightly. At a charge of +4 the defect was also relaxed from the structure and spin that it has in HSE06, which didn't finish soundly.", "With r²SCAN, VASP also relaxed the states that are stable or nearly so in a larger supercell, of 160 atoms whose images lie 16.1 Å apart, and corrected them likewise. That changed their energies by +0.23 eV at +5, +0.05 eV at +3, 0.00 eV at +2, −0.02 eV at +1, +0.01 eV at 0, +0.01 eV at −1, 0.00 eV at −2, −0.04 eV at −3 and −0.01 eV at −4. DD-RSH-CAM wasn't run in that cell, and its energies at those charges are given the same changes. Any other charge takes the change of the nearest one that was repeated.", "It takes more than one electron at once (negative U), and there the charge +3 lies 0.32 eV higher. (+2/+1) lies 1.73 eV above the valence-band top and 4.49 eV below the conduction-band bottom. (+1/0) lies 2.53 eV above the valence-band top and 3.69 eV below the conduction-band bottom. (0/−1) lies 3.43 eV above the valence-band top and 2.79 eV below the conduction-band bottom. (−1/−2) lies 3.94 eV above the valence-band top and 2.27 eV below the conduction-band bottom. (−2/−3) lies 4.98 eV above the valence-band top and 1.24 eV below the conduction-band bottom. (−3/−4) lies 5.82 eV above the valence-band top and 0.39 eV below the conduction-band bottom.", "That puts (+3/+2) 4.00 eV, (+2/+1) 3.46 eV, (+1/0) 2.86 eV, (0/−1) 1.75 eV, (−1/−2) 1.71 eV, (−2/−3) 1.30 eV and (−3/−4) 0.57 eV below HSE06's conduction-band bottom.", "At a charge of 0, it has 6 O at 2.17 Å, where La had 6 O at 2.45 Å. At a charge of −1, with three unpaired electrons and 85% of the atoms' spin on one Rh, it has 6 O at 2.41 to 2.49 Å, where La had 6 O at 2.45 Å. At a charge of +2, with two unpaired electrons and 75% of the atoms' spin on one Rh, it has 6 O at 1.98 to 2.01 Å, where La had 6 O at 2.45 Å. At a charge of −2, with two unpaired electrons and 86% of the atoms' spin on one Rh, it has 3 O at 2.12 to 2.34 Å, where La had 6 O at 2.45 Å (of which 3 O are now 3.49 to 3.63 Å away), and lies 1.0 Å off the site.", "The defect's own relaxation in DD-RSH-CAM gained 0.89 eV at +6, 0.44 eV at +5, 1.62 eV at +4, 0.24 eV at +3, 0.13 eV at +2, 0.07 eV at +1, 0.02 eV at 0, 0.04 eV at −1, 0.07 eV at −2, 0.04 eV at −3 and 0.04 eV at −4.", "At a charge of +1 the defect can capture an electron from the conduction-band bottom, which frees 3.69 eV. The atoms then move, by 1.6 amu^½ Å in mass-weighted distance, and give 1.05 eV to phonons, so the emission peaks at 2.64 eV. Of that relaxation, 0.34 eV is the correction for the cell's size, mostly for the ions' polarisation beyond it. The motion and its forces are only those within the cell. By the forces that set off that motion, the phonons' mean energy is 64 meV, and so the Huang–Rhys factor is 16. That makes the band 0.61 eV wide at half its height in the cold, and 0.66 eV at 300 K. The two states' parabolas cross 1.7 eV up, which is the classical barrier to capture without light. Any error in DD-RSH-CAM's gap passes into these energies. Stiff modes rule the phonons' mean energy, so the Huang–Rhys factor is a lower bound. This isn't the light of a transition within Rh's own d or f shells, which wasn't calculated. This hybrid's light, as it's calculated here, wasn't checked against measurement.", "Where Rh has a partly filled d or f shell, its levels are less sure, since its starting structures and spins come from semilocal functionals, and a hybrid too can misplace such a shell. Much of the conduction-band bottom lies on La, whose 4f levels r²SCAN misplaces, so the defect's levels are less sure than usual. At a charge of +5 the correction for the cell's size is 1.9 eV. It takes the charge as a point, and hasn't been tested here at so high a charge, so what rests on that state is less sure than usual.", "In our tests on oxides of Zn, Cd or main-group metals, DD-RSH-CAM's gap was usually wider than the measured one, in nine of them by 0.7 eV on average. So this gap may be too wide, and levels may lie nearer one edge or both than is given.", "The search can miss holes that are trapped on separate anions, and the hybrid was given a further start for them only where its notes say so, on one choice of atoms. So a state with several holes may lie lower than any here, by some tenths of an eV or more, which would move or add levels on the valence band's side."]}, "run_times": ["HSE06 single point, with a search for lower states, in our DFT code (80 atoms): 20 s on one H100.", "HSE06 relaxation, with a search for lower states, in our DFT code (80 atoms): 20 s on one H100.", "HSE06 band edges of the host in our DFT code (40 atoms): 65 s on 16 vCPUs (Intel Xeon).", "HSE06 relaxation of the host's own cell in our DFT code (40 atoms): 213 s on 8 vCPUs (Intel Xeon).", "HSE06 band edges of the host in our DFT code (40 atoms): 107 s on 8 vCPUs (AMD EPYC).", "HSE06 relaxation, with a search for lower states, in our DFT code, 17 runs (80 atoms): 878 to 10,578 s each on 8 vCPUs (AMD EPYC, Intel Xeon).", "DD-RSH-CAM single point, with a search for lower states, in our DFT code, 2 runs (80 atoms): 388 to 868 s each on 8 vCPUs (AMD EPYC).", "DD-RSH-CAM relaxation, with a search for lower states, in our DFT code, 17 runs (80 atoms): 792 to 40,424 s each on 8 vCPUs (AMD EPYC, Intel Xeon).", "DD-RSH-CAM band edges of the host in our DFT code (40 atoms): 56 s on 16 vCPUs (AMD EPYC).", "DD-RSH-CAM relaxation of the host's own cell in our DFT code (40 atoms): 200 s on 8 vCPUs (AMD EPYC).", "DD-RSH-CAM band edges of the host in our DFT code (40 atoms): 292 s on 8 vCPUs (Intel Xeon).", "HSE06 single point, with a search for lower states, in our DFT code (80 atoms): 498 s on 8 vCPUs (AMD EPYC).", "DD-RSH-CAM relaxation, with a search for lower states, in our DFT code, which ended unfinished: 21,605 s on 8 vCPUs (Intel Xeon).", "HSE06 single point of a reference in our DFT code, 2 runs (1 to 4 atoms): 18 to 67 s each on 8 vCPUs (AMD EPYC).", "r²SCAN single point, with a search for lower states, in our DFT code, 9 runs (80 atoms): 114 to 480 s each on 8 vCPUs (AMD EPYC, Intel Xeon).", "r²SCAN single point of a reference in our DFT code, 2 runs (1 to 4 atoms): 3 to 5 s each on 8 vCPUs (AMD EPYC).", "G₀W₀ of the host in our DFT code (40 atoms): 53 s on 16 vCPUs (AMD EPYC).", "G₀W₀ of a doped supercell in our DFT code, 2 runs (80 atoms): 153 to 211 s each on 16 vCPUs (AMD EPYC)."]}